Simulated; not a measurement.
{"formula": "Mg5In2", "space_group": "Cmcm", "property": "optical response and colour of a metal", "method": {"name": "r²SCAN", "program": "dft", "known_error": "In our tests on 21 metals, its reflectance near 633 nm missed the measured one by 4 percentage points in the median, but by 19 to 28 in copper, TiN and AuAl₂, and in an earlier test by 38 in VN."}, "notes": ["The spectrum is that of independent particles, without local fields or spin–orbit coupling. The free electrons' damping isn't calculated, but taken as 0.1 eV. The transitions between bands are smeared by 0.1 eV, and their lifetimes, which would smooth peaks and dips, are left out.", "A reflectance is a flat surface's at normal incidence, and the colour is that of its mirror reflection in daylight. They and ε are means over polarisations. The film is free-standing and has that mean ε, and the sunlight is AM1.5G. The sphere is far smaller than the wavelength, and a value for a range is a mean over photon energy.", "The lowest plasmon is taken as the first energy at which ε₁ rises through zero with an ε₂ under 2, or under 5 if that zero is sharp. The strongest peak of energy loss can lie far higher. Over 8 eV ε₁ often grazes zero, so the plasmon can be many eV wide, and another zero could have counted. Its energy hasn't been tested against measurement."], "caution": "The crystal's structure or ground state is in some doubt; see the notes after the results.", "structure": {"cell": {"a": 3.357, "b": 38.35, "c": 4.94}, "sites": [["Mg", "4c", 0, 0.0242, 0.25], ["Mg", "4c", 0, 0.2392, 0.25], ["Mg", "4c", 0, 0.4544, 0.25], ["Mg", "4c", 0, 0.6676, 0.25], ["Mg", "4c", 0, 0.882, 0.25], ["In", "4c", 0, 0.5911, 0.25], ["In", "4c", 0, 0.8058, 0.25]], "relaxed_in": "r²SCAN", "starting_structure": "a calculated one from the Alexandria database"}, "values": {"unscreened_plasma_energy_of_free_electrons_eV": 6.24, "least_unscreened_plasma_energy_over_polarisations_eV": 5.02, "polarisation_of_plasmon_and_onset": "along a", "lowest_plasmon_eV": 11.38, "interband_onset_eV": null, "reflectance_percent": {"450 nm": 84, "550 nm": 83, "633 nm": 82, "650 nm": 82}, "permittivity_at_633_nm": {"ε1": -33, "ε2": 26}, "interband_ε2": {"0.5 eV": 80, "0.75 eV": 58, "1 eV": 49, "1.25 eV": 64, "1.5 eV": 53, "2 eV": 24, "3 eV": 6.1, "5 eV": 1.1}, "plasmonic_quality_−ε1/ε2_at_633_nm": 1.3, "colour_CIELAB": {"L*": 93, "a*": 0, "b*": -1, "C*": 1}, "sunlight_absorbed_by_an_opaque_piece_percent": 19, "daylight_through_a_10_nm_film_percent": 14, "width_of_hyperbolic_range_eV": 0.0, "absorption_of_a_small_sphere_in_water_um2_per_um3": {"400 to 700 nm": 6.2, "700 to 1350 nm": 2.0}, "mean_interband_ε2_from_800_to_2500_nm": 58}, "ground_state": {"method": "r²SCAN", "program": "dft", "energy_above_hull_meV_per_atom": 22, "magnetic_order": "none"}, "notes_on_the_results": {"notes": ["The free electrons' plasma energy is 6.24 eV (6.9 along a, 5.0 along b and 6.7 along c). The plasmon is given for light polarised along a, where the crystal conducts best. With the transitions between bands, the lowest plasmon lies at 11.38 eV, where that polarisation's ε₁ rises through zero and ε₂, with the free electrons' part, is 0.08.", "For light polarised along a, the ε₂ of the transitions between bands is already over 1 at 0.3 eV, the lowest energy that is looked at, so no onset is given. A clear window, in which it stays under 1 just above the plasmon, is looked for only where the plasmon lies under 5 eV.", "At 633 nm, depending on the polarisation, it reflects 84% along a, 81% along b and 82% along c, a contrast of 3 points.", "The absorption of a small sphere of it in water has no strong, clear peak between 0.5 and 5 eV, but rises to 157 μm² per μm³ by 5 eV. The sphere's plasmon needs ε₁ near −3.5 and a small ε₂.", "From 0.95 eV to 1.27 eV, ε₁ is negative for one polarisation and positive for another. But to count as hyperbolic it has to be larger in size than ε₂ in both, and no such range is 0.05 eV wide. Within that stretch it comes nearest at 1.12 eV, where ε is −45 + 55i along a, 19 + 63i along b and −12 + 57i along c.", "The remaining notes are on the crystal's structure and ground state.", "The crystal's relaxation moved far from the starting structure.", "Another structure of this formula, one from the Materials Project in space group Ibam, lies 22 meV per atom below the crystal."]}, "run_times": {"this_property": ["r²SCAN single point with independent-particle optics (14 atoms, 405 k-points, 170 bands, k·p interpolation between the k-points): 56 s on 16 vCPUs (AMD EPYC)."]}}